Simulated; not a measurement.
{"formula": "La2ZnIrO6", "space_group": "R-3", "property": "a calculation that gave no result", "of": {"calculation": "magnetocrystalline anisotropy", "settings": {"functional": "r2SCAN", "self-consistent": false}}, "method": {"name": "magnetocrystalline anisotropy, for the crystal as relaxed in r²SCAN", "program": "dft"}, "notes": ["The remaining notes are on the crystal's structure and ground state.", "The magnetic orders were compared without spin–orbit coupling, which is strong on Ir, and can change which is lowest.", "r²SCAN can choose the wrong magnetic order, or give one to a crystal that really has none."], "caution": "The crystal's structure or ground state is in some doubt; see the notes after the results.", "structure": {"cell": {"a": 5.717, "c": 13.228}, "sites": [["La", "6c", 0, 0, 0.2511], ["Zn", "3a", 0, 0, 0], ["Ir", "3b", 0, 0, 0.5], ["O", "18f", 0.0047, 0.4197, 0.2487]], "relaxed_in": "r²SCAN", "starting_structure": "a calculated one from the Alexandria database"}, "ground_state": {"method": "r²SCAN", "program": "dft", "energy_above_hull_meV_per_atom": 25, "magnetic_order": "ferromagnetic", "kind_of_order_is_decided_in_this_method": false}, "notes_on_the_results": {"notes": ["The anisotropy is not settled, since second variation couldn't be solved, and self-consistent runs alone aren't made for an order of so low a symmetry. The finest k-mesh has 343 points, with a smearing of 0.1 eV.", "The remaining notes are on the crystal's structure and ground state.", "Another structure of this formula, one from the Materials Project in space group P2_1/c, lies 13 meV per atom below the crystal.", "The magnetic order is undecided, since the lowest states are too close to rank with confidence.", "A distortion to a lower symmetry strains the crystal by up to 0.9% and shifts atoms by up to 0.04 Å, which is averaged out in the structure that is given.", "Without a U, the gap in r²SCAN of a compound with moments on an open d shell can be several times too narrow."]}, "run_times": {"this_calculation": ["r²SCAN single point with force-theorem magnetic anisotropy, stopped by an error (10 atoms, 7×7×7 k-mesh, spin-polarised): 48 s on 16 vCPUs (Intel Xeon).", "r²SCAN single point (10 atoms, 7×7×7 k-mesh, spin-polarised): 51 s on 16 vCPUs (Intel Xeon).", "pymatgen, Ewald sums of magnetic dipoles: 2 s on 4 vCPUs (AMD EPYC).", "Together these used 27 vCPU-minutes."]}}